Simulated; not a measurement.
{"formula": "ScGa2AlO6", "space_group": "C2/c", "property": "refractive index and optical absorption", "method": {"name": "r²SCAN by independent particles, moved to HSE06's gap, without excitons, local fields, phonons or spin–orbit coupling", "program": "dft", "known_error": "In our tests on 54 crystals with direct gaps over 1.2 eV, it missed the refractive index measured below the gap by 3% on average, while Abbe numbers were about a quarter too high, and absorption near the edge was often only half the measured."}, "notes": ["The remaining notes are on the crystal's structure and ground state.", "The gap in r²SCAN is typically 20 to 30% too narrow, by our tests."], "values": {"refractive_index_at_long_wavelengths": 1.85, "electronic_permittivity": 3.41, "refractive_index_at_589_nm": 1.87, "refractive_index_at_589_nm_by_polarisation": {"nearly perpendicular to the bc plane": 1.84, "along b": 1.89, "at 4° from c": 1.89}, "birefringence_at_long_wavelengths": 0.048, "birefringence_at_589_nm": 0.049, "abbe_number": 47, "onset_of_direct_absorption_at_1_per_μm_eV": 5.17, "onset_above_band_gap_eV": 0.17, "onset_of_direct_absorption_at_10_per_μm_eV": 6.08, "direct_absorption_at_589_nm_per_μm": 0, "efficiency_of_an_ideal_solar_cell_0.5_μm_thick_by_direct_absorption_percent": 0.0}, "structure": {"cell": {"a": 9.391, "b": 8.886, "c": 5.202, "beta": 98.39}, "sites": [["Sc", "4e", 0, 0.097, 0.25], ["Ga", "8f", 0.1859, 0.4072, 0.2965], ["Al", "4e", 0, 0.7262, 0.25], ["O", "8f", 0.1057, 0.2587, 0.0819], ["O", "8f", 0.1139, 0.0988, 0.6319], ["O", "8f", 0.1305, 0.4127, 0.6276]], "relaxed_in": "r²SCAN", "starting_structure": "a calculated one from the Alexandria database"}, "ground_state": {"method": "r²SCAN", "program": "dft", "energy_above_hull_meV_per_atom": 36, "magnetic_order": "none"}, "notes_on_the_results": {"notes": ["Every transition is moved up by 1.11 eV, which makes the least direct gap 5.08 eV, as in HSE06. The band gap in HSE06 is 5.00 eV, and without phonons nothing is absorbed between the two.", "The transition across r²SCAN's least direct gap, at Γ, is allowed: its Kane energy 2|p|²/m is 1.79 eV, as a mean over polarisations.", "Some polarisation reaches 1 per μm at 5.09 eV, and at 5.57 eV all of them do, a spread of 0.48 eV. The first polarisation lies at 4° from a and the last perpendicular to the ab plane, 87° apart.", "Up to 12 eV, the mean ε₂, smoothed, has a peak of 4.0 at 10.6 eV.", "The onsets share the error of HSE06's gap. In our tests on crystals other than halides to which it gave 4 to 6 eV, HSE06 missed 14 measured band gaps by 0.4 eV on average, nearly always too narrow, and 28 edges of absorption by as much, either way."]}, "run_times": {"this_property": ["HSE06 single point with band energies (20 atoms, 36 k-points, bands at 4 k-points): 18 s on 16 vCPUs (AMD EPYC).", "r²SCAN single point with independent-particle optics, 2 runs (20 atoms, 90 k-points): 21 s (1 k-point for the optics, 42 empty bands) and 8.9 min (61 empty bands) on 4 vCPUs (AMD EPYC).", "Together these used 42 vCPU-minutes."]}}